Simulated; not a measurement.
{"title": "Zn(C₂H₅)₂(g) → ZnC₂H₅* + C₂H₅*, at the two atoms of one dimer (bare Ga and bare As) on GaAs(001)-c(4×4)α", "sort": "dissociative adsorption", "process": "epitaxy on GaAs from the vapour, or its doping, pretreatment or contamination", "equation": "Zn(C₂H₅)₂(g) → ZnC₂H₅* + C₂H₅*", "surface": "GaAs(001)-c(4×4)α: blocks of three Ga–As dimers on a whole layer of As. It is clean. The site is the two atoms of one dimer (Ga and As), which are bare. That dimer is the middle one of its block. In the equation, * marks a group on the surface.", "molecules": ["diethylzinc"], "series": [{"series": "dissociative adsorption, as the face changes (reaction: Zn(C₂H₅)₂(g) → ZnC₂H₅* + C₂H₅*; crystal: GaAs; cover of the other sites: none)", "what_changes": "the face", "here": "(001)-c(4×4)α, at the two atoms of one dimer (bare Ga and bare As)"}, {"series": "dissociative adsorption, as the reaction changes (crystal: GaAs; face: (001)-c(4×4)α; cover of the other sites: none; at the two atoms of one dimer (bare Ga and bare As))", "what_changes": "the reaction", "here": "Zn(C₂H₅)₂(g) → ZnC₂H₅* + C₂H₅*"}], "method": {"slab": "The slab has 8 atomic layers, and was built at the bulk's r²SCAN+rVV10 lattice constants. Its lowest two layers are held, as is the underside's ending of H on three dangling bonds in four. The top's reconstruction and cover were chosen, and weren't tested against others. For this record DFT relaxed all but the 28 held atoms of the slab's 74 (Ga₂₇As₃₅H₁₂), in a periodic cell of 11.30 by 11.30 Å at 90° (1.28 nm²) that is 30 Å high.", "dft": "Plane-wave PAW DFT in our DFT code, with a cutoff of 510 eV (around which the plane waves fade out), a 2×2 mesh of k-points shifted from Γ by 0.5 and 0.5 of a step, Gaussian smearing of 0.02 eV and a dipole correction. Each gas is one molecule in a box, at the same cutoff. Structures were converged on r²SCAN+rVV10's own forces, to 0.03 eV/Å unless a doubt says otherwise, by our optimiser, in which a learned potential only chooses the next point. Each energy is then a single point with a search for lower electronic states, magnetic ones included. The values in HSE06-D3(BJ), rev-vdW-DF2 and RPBE are such single points on r²SCAN+rVV10's structures, and not those methods' own minima or saddles. RPBE has no dispersion term, so can put a state that dispersion binds, as it does a large adsorbed molecule, far too high.", "search": "Paths were searched with the potential PET-MAD (PET-MAD-S 1.6, learned from r²SCAN without spin), with D3(BJ) added. From 2 choices of reacting atoms it relaxed 122 poses with the bonds half made, tried to climb from 18 of them to saddles, and drove the bonds from 10 other starts, and found 9 paths, repeats included. The choices were of these sorts: ZnC₂H₅ goes to the Ga atom and C₂H₅ to the As atom; ZnC₂H₅ goes to the As atom and C₂H₅ to the Ga atom. 2 of the lowest paths were then tried in DFT. The record gives one that runs downhill from the gas if there is one, and otherwise the lowest, preferring those without side reactions. Each saddle has a negative curvature in DFT, and was followed down on both sides. A lower path, or another reaction altogether, may exist. Any barrier between the gas and the path's start wasn't searched for in DFT.", "warnings": "The optimiser's points go through the program's interface for dynamics, which can warn of a trajectory's energy whenever the search jumps to an unrelated structure. A real change of electronic state at a given structure shows against its single point, and is then listed as a doubt."}, "known_errors": ["This sort of step missed our check against measurements. Against 3 measured activation energies of hydrides' and HCl's sticking on Si(001) and Ge(001), with zero-point terms added and the lowest of our mechanisms for each, r²SCAN+rVV10 was off by 0.33 eV on average (98% of their mean size), and too low in each. On the same structures the error was 0.26 eV (77%) in HSE06-D3(BJ), 0.21 eV (62%) in rev-vdW-DF2, 0.19 eV (57%) in RPBE. An apparent activation energy of sticking is only a rough measure of the saddle's energy from the gas.", "In 94 random steps of this kind, a second search with two to four times the tries found a path more than 0.1 eV lower, or one with no barrier, in 6, where barriers averaged 1.0 eV. Six slower ones hadn't ended, and neither search can find a mechanism that wasn't among its routes.", "On our structures, mostly of non-metals, VASP's single points repeated 133 of r²SCAN+rVV10's barriers to 0.008 eV on average (1% of their mean size), and 159 reaction energies to 0.012 eV (1%). A finer k-mesh moved such values by under 0.01 eV on average (under 1%), and by 0.17 eV at most.", "Energies are electronic ones, extrapolated to no smearing, with no zero-point, thermal or entropy terms and no spin–orbit coupling. They hold for this slab and coverage, and the slab's size wasn't varied for this case."], "doubts": ["Some of these results are doubtful; see the notes after them."], "reacting_bonds": {"site_and_mechanism": "ZnC₂H₅ goes to the As atom and C₂H₅ to the Ga atom", "bonds_to_form": ["Zn75–As6", "C76–Ga4"], "bonds_to_break": ["Zn75–C76"]}, "outcome": "One saddle was found on the path.", "values": [{"quantity": "barrier, for a part of the step", "definition": "The energy of the saddle less that of intermediate 1.", "eV": null, "withheld_because": ["What the step parts has already parted in intermediate 1, and lies closer again at the saddle. So the path doesn't climb from the step's reactant, and that saddle may be a later rearrangement's."]}, {"quantity": "saddle's energy from the gas, for a part of the step", "definition": "The energy of the saddle less that of the reactants apart. It's negative where the saddle lies below the gas's level.", "eV": null, "withheld_because": ["What the step parts has already parted in intermediate 1, and lies closer again at the saddle. So the path doesn't climb from the step's reactant, and that saddle may be a later rearrangement's."]}, {"quantity": "reverse barrier, for a part of the step", "definition": "The energy of the saddle less that of the path's end.", "eV": null, "withheld_because": ["What the step parts has already parted in intermediate 1, and lies closer again at the saddle. So the path doesn't climb from the step's reactant, and that saddle may be a later rearrangement's."]}, {"quantity": "adsorption energy", "definition": "The energy of the path's start less that of the reactants apart. It's negative where the gas binds, before it reacts. Only places near the reacting sites were searched.", "eV": {"r²SCAN+rVV10": -0.8, "HSE06-D3(BJ)": -0.9, "rev-vdW-DF2": -0.47, "RPBE": 0.38}, "agreement": "The slab's 3 methods with dispersion agree on the sign, and span 0.43 eV, or 54% of r²SCAN+rVV10's value. RPBE, without dispersion, has the opposite sign to r²SCAN+rVV10."}, {"quantity": "reaction energy", "definition": "The energy of the path's end less that of the reactants apart. It's negative where the step releases energy. The product is the minimum in which this path ends, and may not be the lowest.", "eV": {"r²SCAN+rVV10": -0.83, "HSE06-D3(BJ)": -0.87, "rev-vdW-DF2": -0.58, "RPBE": 0.27}, "agreement": "The slab's 3 methods with dispersion agree on the sign, and span 0.29 eV, or 35% of r²SCAN+rVV10's value. RPBE, without dispersion, has the opposite sign to r²SCAN+rVV10."}, {"quantity": "reaction energy to the lowest product found", "definition": "The same equation's energy, to the lowest product of this equation alone that DFT met in its search for paths, relaxed again. This case's series take this value. In it Ga4 is bonded to C76, As11, As10 and As6; As6 is bonded to Zn75, As14, As12 and Ga4; Zn75 is bonded to C83 and As6; C76 is bonded to H81, H82, C77 and Ga4.", "eV": {"r²SCAN+rVV10": -1.61, "HSE06-D3(BJ)": -1.84, "rev-vdW-DF2": -1.33, "RPBE": -0.51}, "agreement": "The slab's 3 methods with dispersion agree on the sign, and span 0.51 eV, or 32% of r²SCAN+rVV10's value. RPBE, without dispersion, has the same sign as r²SCAN+rVV10."}], "notes": ["Where two minima follow each other on the path, the saddle between them wasn't located. They can differ in conformation or in bonding.", "No rate is given, since the barrier or the vibrations that were calculated don't support one."], "states": {"about": "All of these are r²SCAN+rVV10's, unless a key names another method. An atom's number is its place in the cell, and a bonded neighbour is any atom within about 1.3 times the sum of the covalent radii, which at a saddle can be a mere contact. Energies count from the surface before the step, with any arriving gas far away. An imaginary wavenumber is from DFT's curvature along a direction that the optimiser's model gave, so its size is a lower limit. Bader's charges are left out where their basins were doubtful, and on a slab with covalent bonds between like atoms, where their signs can mislead. Löwdin's are on another scale, and are too positive by the electrons that their orbitals miss, as their mean shows. A slab's gap and edges are those of the whole thin slab at its k-points, surface states and underside included, so they aren't the material's own. Those points omit Γ, so they can overstate even the slab's gap, and serve only to compare states. Where a molecule has no bound empty level, its LUMO is a state of its box. The dipole is the whole cell's, and is positive where its positive end is on top.", "in_order": [{"state": "the surface before the step", "is": "a minimum", "bonded_neighbours_Å": {"Ga4": "As10 2.40, As11 2.40, As6 2.47", "As6": "Ga4 2.47, As12 2.50, As14 2.51"}, "loewdin_charges_e": {"Ga4": 0.25, "As6": 0.02, "mean of all atoms": 0.03}, "gap_eV": {"r²SCAN+rVV10": 1.15, "HSE06-D3(BJ)": 1.59}, "band_edges_from_the_vacuum_eV": {"r²SCAN+rVV10": {"highest_filled": -4.95, "lowest_empty": -3.79}, "HSE06-D3(BJ)": {"highest_filled": -5.14, "lowest_empty": -3.54}}, "dipole_e_Å": -0.17}, {"state": "the arriving gas", "is": "a molecule of ZnC₄H₁₀", "lengths_Å": {"Zn75–C76": 1.93}, "bonded_neighbours_Å": {"Zn75": "C83 1.93, C76 1.93", "C76": "H82 1.10, H81 1.10, C77 1.53, Zn75 1.93"}, "loewdin_charges_e": {"Zn75": 1.12, "C76": -0.78, "mean of all atoms": 0.04}, "homo_lumo_gap_eV": {"r²SCAN+rVV10": 5.11, "HSE06-D3(BJ)": 5.47}}, {"state": "the path's start", "is": "a minimum", "energy_eV": -0.8, "lengths_Å": {"Zn75–As6": 2.56, "C76–Ga4": 2.18, "Zn75–C76": 2.2}, "bonded_neighbours_Å": {"Ga4": "C76 2.18, As11 2.43, As10 2.44, As6 2.64, Zn75 2.54", "As6": "As12 2.48, As14 2.50, Zn75 2.56, Ga4 2.64", "Zn75": "C83 1.94, C76 2.20, Ga4 2.54, As6 2.56", "C76": "H82 1.09, H81 1.11, C77 1.53, Ga4 2.18, Zn75 2.20"}, "loewdin_charges_e": {"Ga4": 0.06, "As6": -0.21, "Zn75": 1.26, "C76": -0.61, "mean of all atoms": 0.03}, "gap_eV": {"r²SCAN+rVV10": 1.02, "HSE06-D3(BJ)": 1.45}, "dipole_e_Å": 0.24, "other_bonds_since_the_reactants": "Ga4–Zn75 formed"}, {"state": "intermediate 1", "is": "a minimum", "energy_eV": -1.61, "lengths_Å": {"Zn75–As6": 2.38, "C76–Ga4": 1.97, "Zn75–C76": 4.86}, "bonded_neighbours_Å": {"Ga4": "C76 1.97, As10 2.45, As11 2.45, As6 2.65", "As6": "Zn75 2.38, As14 2.48, As12 2.49, Ga4 2.65", "Zn75": "C83 1.93, As6 2.38", "C76": "H81 1.09, H82 1.09, C77 1.52, Ga4 1.97"}, "loewdin_charges_e": {"Ga4": 0.33, "As6": -0.26, "Zn75": 1.09, "C76": -0.52, "mean of all atoms": 0.03}, "gap_eV": {"r²SCAN+rVV10": 1.11, "HSE06-D3(BJ)": 1.56}, "dipole_e_Å": 0.15}, {"state": "the saddle", "is": "a saddle", "energy_eV": -0.83, "lengths_Å": {"Zn75–As6": 2.41, "C76–Ga4": 2.02, "Zn75–C76": 2.91}, "angles_deg": {"C76–Zn75–As6": 109, "Zn75–C76–Ga4": 62}, "imaginary_wavenumber_per_cm": 18, "bonded_neighbours_Å": {"Ga4": "C76 2.02, As11 2.42, As10 2.45, Zn75 2.64", "As6": "Zn75 2.41, As12 2.47, As14 2.51", "Zn75": "C83 1.95, As6 2.41, Ga4 2.64", "C76": "H81 1.09, H82 1.09, C77 1.52, Ga4 2.02"}, "loewdin_charges_e": {"Ga4": 0.12, "As6": -0.27, "Zn75": 1.19, "C76": -0.51, "mean of all atoms": 0.03}, "gap_eV": {"r²SCAN+rVV10": 1.01, "HSE06-D3(BJ)": 1.44}, "dipole_e_Å": 0.14, "other_bonds_since_the_reactants": "Ga4–As6 parted"}, {"state": "the path's end", "is": "a minimum", "energy_eV": -0.83, "lengths_Å": {"Zn75–As6": 2.4, "C76–Ga4": 2.0, "Zn75–C76": 3.05}, "bonded_neighbours_Å": {"Ga4": "C76 2.00, As11 2.40, As10 2.43, Zn75 2.67", "As6": "Zn75 2.40, As12 2.47, As14 2.49", "Zn75": "C83 1.95, As6 2.40, Ga4 2.67", "C76": "H81 1.09, H82 1.10, C77 1.52, Ga4 2.00"}, "loewdin_charges_e": {"Ga4": 0.17, "As6": -0.28, "Zn75": 1.17, "C76": -0.5, "mean of all atoms": 0.03}, "gap_eV": {"r²SCAN+rVV10": 1.11, "HSE06-D3(BJ)": 1.55}, "dipole_e_Å": 0.11, "other_bonds_since_the_reactants": "Ga4–Zn75 formed, and Ga4–As6 parted"}]}, "structures": {"about": "Positions in Å of the reacting groups and the atoms that hold them, with the vacuum along +z. The slab is periodic in its plane, so two bonded atoms may be printed a cell apart. The minima and saddles are r²SCAN+rVV10's.", "the path's start": "Ga4 6.34 6.37 16.55; As6 8.22 8.21 16.70; As10 7.13 4.35 15.43; As11 4.35 7.14 15.40; As12 9.87 7.07 15.24; As14 7.05 9.87 15.24; Zn75 7.79 6.57 18.62; C76 5.70 5.86 18.58; C77 5.77 4.37 18.92; H78 5.10 4.13 19.75; H79 5.49 3.76 18.07; H80 6.78 4.06 19.22; H81 5.83 6.49 19.48; H82 4.69 6.13 18.25; C83 9.12 6.24 20.00; C84 10.17 7.35 20.10; H85 10.89 7.14 20.89; H86 10.72 7.46 19.17; H87 9.71 8.32 20.33; H88 8.58 6.12 20.94; H89 9.60 5.28 19.77", "the saddle": "Ga4 6.12 6.21 16.73; As6 8.40 8.33 16.73; As10 7.10 4.37 15.44; As11 4.35 7.15 15.37; As12 9.88 7.09 15.20; As14 7.05 9.85 15.27; Zn75 8.25 6.49 18.27; C76 5.45 5.77 18.58; C77 5.50 4.27 18.85; H78 5.04 4.02 19.81; H79 4.97 3.70 18.08; H80 6.53 3.89 18.87; H81 5.92 6.34 19.38; H82 4.41 6.12 18.52; C83 8.79 5.49 19.85; C84 10.01 6.06 20.55; H85 10.28 5.45 21.42; H86 10.88 6.08 19.89; H87 9.85 7.08 20.91; H88 7.92 5.47 20.52; H89 8.96 4.46 19.53", "the path's end": "Ga4 5.94 6.04 16.74; As6 8.51 8.44 16.76; As10 7.10 4.36 15.43; As11 4.32 7.14 15.35; As12 9.89 7.10 15.22; As14 7.07 9.84 15.28; Zn75 8.14 6.53 18.17; C76 5.28 5.58 18.58; C77 5.46 4.09 18.87; H78 5.02 3.83 19.84; H79 4.97 3.47 18.11; H80 6.51 3.81 18.90; H81 5.70 6.21 19.36; H82 4.22 5.84 18.49; C83 8.65 5.50 19.74; C84 9.83 6.10 20.50; H85 10.09 5.48 21.37; H86 10.72 6.17 19.87; H87 9.61 7.10 20.87; H88 7.76 5.43 20.38; H89 8.88 4.49 19.40"}, "notes_on_the_results": {"doubts": ["Zn75–C76 parted between the path's start and intermediate 1, where no saddle was located, so the saddles given are those of other parts of the step.", "Another proposed path, which might be lower, came to nothing in DFT. A fragment took another site first.", "One of the potential's lowest adsorbed complexes reacted as DFT relaxed it, by this step or another, so there may be a way with no barrier, or a deeper well before the saddle.", "At the saddle none of the step's own bonds is clearly forming or breaking: each is either well beyond a bond's length or little changed by the unstable mode, in which As6 moves most. So it's either a very loose saddle or that of another motion on the way, such as a group's turning. Values that rest on it are this path's, and a better path may lie lower."]}, "run_times": ["relaxations with the learned potential PET-MAD and D3(BJ) (74 atoms): 33 s on 8 vCPUs (Intel Xeon).", "search for the step's paths with the learned potential PET-MAD and D3(BJ) (89 atoms): 2,334 s on 16 vCPUs (AMD EPYC).", "r²SCAN+rVV10 relaxation in our DFT code, with the learned potential PET-MAD choosing the steps, 9 runs (74 to 89 atoms): 100 to 1,116 s each on 16 vCPUs (AMD EPYC, Intel Xeon).", "r²SCAN+rVV10 single point in our DFT code, with a search for lower electronic states, 13 runs (74 to 89 atoms): 137 to 355 s each on 16 vCPUs (AMD EPYC, AMD EPYC 9755, Intel Xeon).", "r²SCAN+rVV10 relaxation of a molecule in our DFT code, with the learned potential PET-MAD choosing the steps (15 atoms): 31 s on 8 vCPUs (AMD EPYC).", "r²SCAN+rVV10 single point of a molecule in our DFT code, with a search for lower electronic states (15 atoms): 25 s on 8 vCPUs (AMD EPYC).", "r²SCAN+rVV10 search for saddles and their ends in our DFT code, with the learned potential PET-MAD choosing the steps (89 atoms): 11,218 s on 16 vCPUs (AMD EPYC).", "search for the lowest product with the learned potential PET-MAD and D3(BJ) (89 atoms): 414 s on 16 vCPUs (Intel Xeon).", "rev-vdW-DF2 single point in our DFT code, with a search for lower electronic states, 3 runs (74 to 89 atoms): 177 to 309 s each on 16 vCPUs (AMD EPYC, Intel Xeon).", "RPBE single point in our DFT code, with a search for lower electronic states, 3 runs (74 to 89 atoms): 185 to 233 s each on 16 vCPUs (AMD EPYC, Intel Xeon).", "HSE06-D3(BJ) single point in our DFT code, with a search for lower electronic states, 2 runs (74 to 89 atoms): 30 to 36 s each on one H100.", "rev-vdW-DF2 single point of a molecule in our DFT code, with a search for lower electronic states (15 atoms): 20 s on 8 vCPUs (AMD EPYC).", "RPBE single point of a molecule in our DFT code, with a search for lower electronic states (15 atoms): 10 s on 8 vCPUs (AMD EPYC).", "HSE06-D3(BJ) single point of a molecule in our DFT code, with a search for lower electronic states (15 atoms): 30 s on 8 vCPUs (AMD EPYC).", "rev-vdW-DF2 single points on 3 structures in our DFT code, with a search for lower electronic states (89 atoms): 958 s on 16 vCPUs (AMD EPYC).", "RPBE single points on 3 structures in our DFT code, with a search for lower electronic states (89 atoms): 480 s on 16 vCPUs (AMD EPYC).", "HSE06-D3(BJ) single points on 3 structures in our DFT code, with a search for lower electronic states (89 atoms): 87 s on one H100.", "r²SCAN+rVV10 force constants by finite differences in our DFT code, 5 runs (74 to 89 atoms): 839 to 9,662 s each on 16 vCPUs (AMD EPYC, Intel Xeon).", "r²SCAN+rVV10 force constants by finite differences in our DFT code (15 atoms): 206 s on 8 vCPUs (AMD EPYC).", "HSE06-D3(BJ) single point in our DFT code, with a search for lower electronic states (89 atoms): 1,412 s on 16 vCPUs (Intel Xeon 6975P-C)."]}